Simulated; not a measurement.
{"formula": "C5H9LiO2", "space_group": "P2_1/c", "property": "relaxed structure and formation energy", "method": {"name": "r²SCAN+rVV10", "program": "dft", "known_error": "On molecular and organic crystals with hydrogen in our tests, none with a Hubbard U, it put 14 formation energies 0.1 eV per atom below their measured enthalpies, and made volumes 5% too small, on average. Its competing phases and elements may have used any of our builds. Put on one zero, their energies agreed within 0.13 meV per atom in nine of ten, but about one magnetic run in fifty ended in another state."}, "notes": ["The hull is built from a list of measured and predicted phases of these elements, in the same method. Most of those were relaxed by a learned potential and then loosely by DFT, which in a few left the potential's cell as it was.", "The formation energy leaves out zero-point energy, which matters with so much hydrogen.", "An organic compound can lie far above the hull and still keep, since its bonds change only over high barriers.", "The groups are judged by their atoms' distances, and leave out bonds to metals.", "A label such as H1 counts that element's sites, in the structure's order.", "The formation energy is relative to bcc Li, H₂ molecules, graphite and O₂ molecules.", "Our list of phases has no other structure of this formula, so none was compared.", "The gap in r²SCAN+rVV10 is typically 20 to 30% too narrow, by our tests."], "values": {"formation_energy_eV_per_atom": -0.556, "energy_above_hull_meV_per_atom": 51, "cohesive_energy_eV_per_atom": 4.49, "band_gap_eV": 5.7, "gap_is_direct": true, "least_direct_gap_eV": 5.7, "density_g_per_cm3": 1.25, "volume_Å3_per_atom": 8.42, "magnetic_order": "none", "covalent_groups_of_non_metals_per_formula_unit": {"C5H9O2": 1}, "dimensions_of_bonding": 2, "is_polar": false, "nearest_neighbours_Å": {"H–C": 1.09, "C–O": 1.26, "Li–O": 1.9}, "neighbours": {"Li": "4 O (3 at 1.90 and 1 at 1.98 Å) [LiO₄ tetrahedron, angles 96 to 116°]", "H1, H2, H3, H4, H5, H6, H7, H8 and H9": "1 C at 1.09 to 1.10 Å", "C1": "2 O at 1.26 and 1.27 Å (123° apart) and 1 C at 1.51 Å", "C2, C3 and C4": "2 H at 1.09 to 1.10 Å (105 to 106° apart) and 2 C at 1.51 to 1.52 Å (C–C–C 112 to 114°)", "C5": "3 H at 1.09 Å and 1 C at 1.52 Å", "O1 and O2": "1 C at 1.26 to 1.27 Å and 2 Li at 1.90 to 1.98 Å"}, "shortest_distances_of_other_pairs_Å": {"Li–Li": 2.6}, "lowest_mixture_of_other_formulas": [{"formula": "CH4", "space_group": "I-43m", "share_of_atoms": 0.588, "formation_energy_eV_per_atom": -0.258, "structure_is_from": "the Materials Project"}, {"formula": "Li2CO3", "space_group": "C2/c", "share_of_atoms": 0.176, "formation_energy_eV_per_atom": -2.05, "structure_is_from": "the Materials Project"}, {"formula": "C", "share_of_atoms": 0.147}, {"formula": "H2O", "space_group": "R-3", "share_of_atoms": 0.088, "formation_energy_eV_per_atom": -1.067, "structure_is_from": "the Materials Project"}], "energy_above_that_mixture_meV_per_atom": 51}, "measured": ["Measured at 100 K: a = 14.181 Å, b = 4.889 Å, c = 8.630 Å and β = 95.81° (The Journal of Physical Chemistry B, 2009; COD 1516389). The relaxed volume is 3.8% smaller. In the measured cell, the relaxed fractional coordinates put every atom but H within 0.09 Å of its measured place, and every H within 0.32 Å. A measured place of H is often rough, above all where it was found with X-rays, which hardly see H and put it too near the atom that it is bonded to.", "Measured: volume 9.21 Å³/atom (298 K, diffraction)."], "structure": {"cell": {"a": 14.183, "b": 4.891, "c": 8.311, "beta": 96.84}, "sites": [["Li", "4e", 0.0036, 0.0998, 0.1459], ["H", "4e", 0.1488, 0.155, 0.4063], ["H", "4e", 0.214, 0.196, 0.5954], ["H", "4e", 0.2235, 0.7015, 0.3696], ["H", "4e", 0.2825, 0.7142, 0.566], ["H", "4e", 0.3143, 0.1056, 0.291], ["H", "4e", 0.3686, 0.1415, 0.4902], ["H", "4e", 0.3898, 0.6336, 0.2803], ["H", "4e", 0.4481, 0.6898, 0.4769], ["H", "4e", 0.4754, 0.6034, 0.8144], ["C", "4e", 0.1027, 0.5948, 0.0889], ["C", "4e", 0.182, 0.0401, 0.5118], ["C", "4e", 0.2563, 0.6573, 0.9621], ["C", "4e", 0.3397, 0.5106, 0.9006], ["C", "4e", 0.4178, 0.7077, 0.8657], ["O", "4e", 0.0585, 0.047, 0.6833], ["O", "4e", 0.083, 0.6587, 0.5561]], "relaxed_in": "r²SCAN+rVV10", "before_relaxation": {"source": "a measured one from the Crystallography Open Database", "space_group": "P2_1/c", "cell": {"a": 14.181, "b": 4.889, "c": 8.63, "beta": 95.81}, "sites": [["Li", "4e", 0.0023, 0.0977, 0.1458], ["H", "4e", 0.145, 0.128, 0.438], ["H", "4e", 0.214, 0.159, 0.601], ["H", "4e", 0.219, 0.732, 0.377], ["H", "4e", 0.276, 0.737, 0.554], ["H", "4e", 0.315, 0.117, 0.294], ["H", "4e", 0.363, 0.128, 0.484], ["H", "4e", 0.382, 0.638, 0.283], ["H", "4e", 0.445, 0.663, 0.465], ["H", "4e", 0.467, 0.6, 0.804], ["C", "4e", 0.1018, 0.5905, 0.0905], ["C", "4e", 0.1809, 0.0413, 0.5158], ["C", "4e", 0.2533, 0.6567, 0.9603], ["C", "4e", 0.3368, 0.5103, 0.8997], ["C", "4e", 0.4132, 0.71, 0.8582], ["O", "4e", 0.0599, 0.0471, 0.6869], ["O", "4e", 0.0787, 0.667, 0.5533]]}}, "notes_on_the_results": {"notes": ["DFT reaches this structure both by itself and after a learned potential has taken the relaxation's first steps. No distortion of lower symmetry was looked for, except any that an order of spins or orbitals brings, so the crystal may be unstable against one.", "Through its 4 O, Li shares an edge with 1 Li, and corners with 2 Li (Li–O–Li 104°). That count leaves out C.", "The strongest bonds, judged by their lengths, form layers, and the shortest contact between those is H–H at 2.37 Å. Between atoms other than H it is C–C at 3.65 Å.", "The relaxed crystal is itself among the listed phases, and the Materials Project or the COD lists a sample in its space group.", "No moments survive from a start with parallel spins.", "The band gap is direct, at the zone-boundary point k = (0.5, 0, 0). Here k is in the reciprocal axes of the conventional cell."]}, "run_times": {"relaxation_and_ground_state": ["The learned potential PET-MAD, first guess at the structure, which DFT may not use (68 atoms): 34 s on 4 vCPUs (AMD EPYC).", "r²SCAN+rVV10 single point, 2 runs (68 atoms, 18 k-points, spin-polarised): 11 to 12 s each on 16 vCPUs (AMD EPYC).", "r²SCAN+rVV10 relaxation, 5 runs (68 atoms): from 10 s (18 k-points, 2 steps) to 26 s (18 k-points, 13 steps) on 16 vCPUs (AMD EPYC), summing to 87 s.", "r²SCAN+rVV10 single point with band energies, 2 runs (68 atoms, 18 k-points): 8 s (bands at 5 k-points) and 18 s (bands at 54 k-points) on 16 vCPUs (AMD EPYC).", "Together these used 39 vCPU-minutes."]}}